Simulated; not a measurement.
{"formula": "TaCrGa", "space_group": "Imma", "property": "magnetocrystalline anisotropy and orbital moments", "method": {"name": "r²SCAN with spin–orbit coupling, in the projected form, by second variation, summed by tetrahedra, without the spins' canting", "program": "dft", "known_error": "On 20 ferromagnetic metals in our tests, given their measured structures and orders, it had the measured easy direction for 16 and the anisotropy constant within a factor of two for 10, but another order can reverse its sign. r²SCAN has no unique form for spins that can tilt. On 60 random magnets with small cells, in the DFT code but with smearing, older PAW data and coarser k-meshes, the spin–orbit part in its multicollinear form, which we trust less, differed from the projected form's by a median of 21%, and had the other sign for 6."}, "notes": ["With so heavy an element, second variation can be a third off a self-consistent result.", "The anisotropy is for 0 K, and includes the dipolar energy. We haven't tested the orbital moments against measurements.", "The remaining notes are on the crystal's structure and ground state.", "r²SCAN puts the magnetic metals Cr, Fe and Co too low in energy beside many of their compounds, so one that has been made can seem unstable, most of all where that element is among its competing phases.", "r²SCAN can give a metal moments that are too large, or that the real one lacks, and can choose the wrong order."], "values": {"anisotropy_constant_MJ_per_m3": 6.51, "anisotropy_energy_meV_per_magnetic_atom": 1.8, "easy_axis": "c", "hard_axis": "b", "direction_is_clear_of_the_k_point_error": true, "orbital_moments_μB": {"spins along c": {"Cr": -0.05}, "spins along a": {"Cr": -0.044}}}, "structure": {"cell": {"a": 4.926, "b": 5.096, "c": 7.099}, "sites": [["Ta", "4e", 0, 0.25, 0.629], ["Cr", "4c", 0.25, 0.25, 0.25], ["Ga", "4a", 0, 0, 0]], "relaxed_in": "r²SCAN", "starting_structure": "a calculated one from the Alexandria database"}, "ground_state": {"method": "r²SCAN", "program": "dft", "energy_above_hull_meV_per_atom": 77, "magnetic_order": "antiferromagnetic"}, "notes_on_the_results": {"notes": ["In the calculated order, spins are opposed in all of the Cr–Cr pairs at 2.46 Å. The real crystal's pattern can be another.", "Spin–orbit coupling is added to the collinear state by second variation. In r²SCAN the spin moments within atomic spheres are Cr ±2.25 μB.", "The easiest direction is c. Spins along a cost 1.81 meV per magnetic atom more, and along b, the hardest, 2.12. The barrier between the first two is K = 6.51 MJ/m³, to within about 0.22 from the k-points and how they are summed.", "In meV per magnetic atom, the energy along a less that along c is made of +1.74 from spin–orbit coupling in second variation with smearing, +0.01 from removing the smearing and +0.06 from the dipolar fields between the atoms (without a sample's shape). Half the change in each element's spin–orbit energy is Ta +1.27, Cr +0.47, Ga +0.01. That splits what two elements cause together equally between them, and would add up to the first part if second order were exact.", "Orbital moments are means over a site's atoms, projected on orthogonalised (Löwdin) atomic orbitals, in second variation, and positive where parallel to the atom's spin.", "The dipolar part is summed over the spin density of the run without spin–orbit coupling. It leaves out each atom's field on itself, taking an atom to be all the points that lie nearest to it.", "In its projected form, r²SCAN sees the spin density only along the direction that is being tested, so a tilt of the spins away from that direction has no exchange field. Symmetry lets the spins cant when they lie along some of these directions. The projected form leaves out the energy of that canting, which can exceed the whole anisotropy, and reverse its sign.", "The finest k-mesh has 1,728 points. The directions' energies are summed on it by tetrahedra, which have no smearing but converge more slowly with the k-mesh. The density, the spin and orbital moments and the elements' shares have a Gaussian smearing of 0.1 eV. The PAW data and the cutoff, of 528 eV, are the defaults of the DFT code."]}, "run_times": {"this_property": ["r²SCAN single point (12 atoms, 216 k-points, spin-polarised): 42 s on 4 vCPUs (Intel Xeon).", "NumPy and SciPy, dipolar sum over the spin density: 6 s on 4 vCPUs (Intel Xeon).", "r²SCAN single point with force-theorem magnetic anisotropy, continued from the converged state (12 atoms, 216 k-points, 1,728-point k-mesh for the non-self-consistent bands, spin-polarised): 6.4 min on 4 vCPUs (Intel Xeon).", "Together these used 29 vCPU-minutes."]}}